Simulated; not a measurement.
{"formula": "Rb2ZnMnCl6", "space_group": "Fm-3m", "property": "relaxed structure and formation energy", "method": {"name": "r²SCAN+U+rVV10 (U = 1.7 eV on Mn)", "program": "dft", "known_error": "On oxides and halides with a U in our tests, it missed measured formation enthalpies by 0.03 eV per atom and volumes by 2% on average. Its competing phases and elements may have used any of our builds. Put on one zero, their energies agreed within 0.13 meV per atom in nine of ten, but about one magnetic run in fifty ended in another state."}, "notes": ["A learned potential took the relaxation's first steps, and DFT finished it. No distortion of lower symmetry was looked for, except any that an order of spins or orbitals brings, so the crystal may be unstable against one.", "The hull is built from a list of measured and predicted phases of these elements, in the same method. Most of those were relaxed by a learned potential and then loosely by DFT, which in a few left the potential's cell as it was.", "The energies of the metals with a U, and of O₂, F₂ and Cl₂, each have a shift that is fitted to measured formation enthalpies.", "The formation energy is relative to bcc Rb, hcp Zn, Mn's fitted energy and Cl₂'s fitted energy.", "Our list of phases has no other structure of this formula, so none was compared.", "Its gap is called direct or indirect in the zone of the magnetic cell, which is twice as large as the crystal's primitive cell and folds its bands.", "In our tests on five chlorides and bromides, the gap in r²SCAN with a U was up to 1.5 eV too narrow.", "r²SCAN+U+rVV10 can choose the wrong magnetic order, or give one to a crystal that really has none."], "structure": {"cell": {"a": 9.932}, "sites": [["Rb", "8c", 0.25, 0.25, 0.25], ["Zn", "4a", 0, 0, 0], ["Mn", "4b", 0.5, 0.5, 0.5], ["Cl", "24e", 0.2466, 0, 0]], "relaxed_in": "r²SCAN+U+rVV10 (U = 1.7 eV on Mn)", "before_relaxation": {"source": "a calculated one from the Alexandria database", "space_group": "Fm-3m", "cell": {"a": 10.087}, "sites": [["Rb", "8c", 0.25, 0.25, 0.25], ["Zn", "4a", 0, 0, 0], ["Mn", "4b", 0.5, 0.5, 0.5], ["Cl", "24e", 0.2483, 0, 0]]}}, "values": {"formation_energy_eV_per_atom": -1.828, "energy_above_hull_meV_per_atom": 15, "band_gap_eV": 2.69, "gap_is_direct": true, "least_direct_gap_eV": 2.69, "density_g_per_cm3": 3.42, "volume_Å3_per_atom": 24.49, "magnetic_order": "antiferromagnetic", "kind_of_order_is_decided_in_this_method": true, "net_moment_μB_per_formula_unit": 0.0, "dimensions_of_bonding": 3, "is_polar": false, "nearest_neighbours_Å": {"Zn–Cl": 2.45, "Mn–Cl": 2.52, "Rb–Cl": 3.51}, "neighbours": {"Rb": "12 Cl at 3.51 Å [RbCl₁₂ cuboctahedron]", "Zn": "6 Cl at 2.45 Å [ZnCl₆ octahedron]", "Mn": "6 Cl at 2.52 Å [MnCl₆ octahedron]", "Cl": "1 Zn at 2.45 Å, 1 Mn at 2.52 Å (Zn–Cl–Mn 180°) and 4 Rb at 3.51 Å"}, "lowest_mixture_of_other_formulas": [{"formula": "RbMnCl3", "space_group": "P6_3/mmc", "share_of_atoms": 0.5, "formation_energy_eV_per_atom": -1.933, "structure_is_from": "the Materials Project"}, {"formula": "Rb2ZnCl4", "space_group": "Pnma", "share_of_atoms": 0.35, "formation_energy_eV_per_atom": -1.927, "structure_is_from": "the Materials Project"}, {"formula": "ZnCl2", "space_group": "P4_2/nmc", "share_of_atoms": 0.15, "formation_energy_eV_per_atom": -1.349, "structure_is_from": "the Materials Project"}], "energy_above_that_mixture_meV_per_atom": 15}, "notes_on_the_results": {"notes": ["Through its 6 Cl, Zn shares corners with 6 Mn. Through its 6 Cl, Mn shares corners with 6 Zn. That count leaves out Rb.", "Occupations of the d shells' natural orbitals, out of 1 for each spin, with U = 1.7 eV on Mn: Mn, majority 1.00 × 3, 0.99 × 2 and minority 0.09 × 2, 0.03 × 3."]}, "run_times": {"relaxation_and_ground_state": ["The learned potential PET-OMat, first guess at the structure, which DFT may not use (10 atoms): 6 s on 4 vCPUs (AMD EPYC).", "r²SCAN+U+rVV10 single point, 6 runs (spin-polarised): from 6 s (10 atoms, 3×3×3 k-mesh, light settings) to 26 s (20 atoms, 16 k-points, light settings) on 4 vCPUs (Intel Xeon), summing to 91 s.", "r²SCAN+U+rVV10 single point (20 atoms, 108 k-points, spin-polarised): 19 s on 16 vCPUs (Intel Xeon).", "r²SCAN+U+rVV10 relaxation (10 atoms, 4×4×4 k-mesh, spin-polarised, 4 steps): 5 s on 16 vCPUs (Intel Xeon).", "r²SCAN+U+rVV10 single point with band energies, 2 runs (20 atoms, 108 k-points, spin-polarised): 19 s (bands at 3 k-points) and 50 s (bands at 33 k-points) on 16 vCPUs (Intel Xeon).", "Together these used 31 vCPU-minutes."]}}